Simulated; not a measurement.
{"formula": "Rb2NiPu3O12", "space_group": "R-3m", "property": "relaxed structure and formation energy", "method": {"name": "r²SCAN", "program": "dft", "known_error": "On compounds of Pa to Cm in our tests, with or without rVV10, it missed over 50 measured formation enthalpies by 0.07 to 0.08 eV per atom and 147 volumes by 2.2% on average."}, "notes": ["A learned potential took the relaxation's first steps, and DFT finished it. No distortion of lower symmetry was looked for, except any that an order of spins or orbitals brings, so the crystal may be unstable against one.", "The values with spin–orbit coupling rest on a further run, with no atom moved and the spins started along c. All the others leave it out. With Pa to Cm we haven't tested the coupling's effect on the formation energy against measurement, and it can differ much between functionals and between programs.", "The hull is built from a list of measured and predicted phases of these elements, in the same method. Most of those were relaxed by a learned potential and then loosely by DFT, which in a few left the potential's cell as it was.", "In our tests the cohesive energies of 22 transition metals missed by 0.4 eV per atom on average, and a compound carries its elements' errors in proportion.", "In our tests the cohesive energies of Th to Cm missed by up to 1 eV per atom.", "The density takes Pu's mass number as 244.", "A label such as O1 counts that element's sites, in the structure's order.", "Our list of phases has no other structure of this formula, so none was compared.", "A partly filled 5f shell has several states in r²SCAN, and a calculation can end in one that is up to 0.1 eV per atom above the lowest, with another gap and another ranking of the magnetic orders.", "The moments on plutonium are the spins alone, without the orbital moment, which opposes the spin and is usually as large or larger. The real moments on plutonium, and their order, may be quite different, or they may vanish.", "Plutonium has no stable isotope, so this crystal is radioactive.", "With spin–orbit coupling a gap in r²SCAN is usually too narrow, so it needn't be nearer the real one than the gap without.", "r²SCAN can choose the wrong magnetic order, or give one to a crystal that really has none."], "values": {"formation_energy_eV_per_atom": -2.291, "energy_above_hull_meV_per_atom": 67, "cohesive_energy_eV_per_atom": 5.07, "band_gap_eV": 0.79, "gap_is_direct": true, "least_direct_gap_eV": 0.79, "density_g_per_cm3": 6.42, "volume_Å3_per_atom": 16.58, "magnetic_order": "ferromagnetic", "kind_of_order_is_decided_in_this_method": true, "net_moment_μB_per_formula_unit": 6.0, "formation_energy_with_spin_orbit_eV_per_atom": -2.382, "band_gap_with_spin_orbit_eV": 0.63, "dimensions_of_bonding": 3, "is_polar": false, "nearest_neighbours_Å": {"Pu–O": 1.86, "Ni–O": 1.99, "Rb–O": 3.2}, "neighbours": {"Rb": "9 O (3 at 3.20, 3 at 3.33 and 3 at 3.49 Å) [3 more O at 3.83 Å]", "Ni": "6 O at 1.99 Å [NiO₆ octahedron]", "Pu": "6 O (2 at 1.86 and 4 at 2.11 Å, the nearest two 180° apart) [PuO₆ octahedron, uneven bonds]", "O1": "1 Pu at 1.86 Å, 1 Ni at 1.99 Å and 1 Rb at 3.33 Å", "O2": "2 Pu at 2.11 Å (135° apart) and 2 Rb at 3.20 and 3.49 Å"}, "shortest_distances_of_other_pairs_Å": {"Ni–Pu": 3.63, "Pu–Pu": 3.89}, "lowest_mixture_of_other_formulas": [{"formula": "RbPuO4", "space_group": "P2_1/c", "share_of_atoms": 0.556, "formation_energy_eV_per_atom": -2.411, "structure_is_by_analogy": true}, {"formula": "PuO2", "space_group": "Fm-3m", "share_of_atoms": 0.222, "formation_energy_eV_per_atom": -3.581, "structure_is_from": "the Materials Project"}, {"formula": "RbNi3O6", "space_group": "Cmcm", "share_of_atoms": 0.185, "formation_energy_eV_per_atom": -1.196, "structure_is_from": "our own calculations"}, {"formula": "O2", "space_group": "C2/m", "share_of_atoms": 0.037, "formation_energy_eV_per_atom": -0.028, "structure_is_from": "the Materials Project"}], "energy_above_that_mixture_meV_per_atom": 67}, "structure": {"cell": {"a": 7.774, "c": 17.101}, "sites": [["Rb", "6c", 0, 0, 0.373], ["Ni", "3a", 0, 0, 0], ["Pu", "9d", 0.5, 0, 0.5], ["O", "18h", 0.1236, 0.8764, 0.9364], ["O", "18h", 0.1304, 0.8696, 0.1966]], "relaxed_in": "r²SCAN", "before_relaxation": {"source": "a calculated one from the Alexandria database", "space_group": "R-3m", "cell": {"a": 7.852, "c": 17.521}, "sites": [["Rb", "6c", 0, 0, 0.3736], ["Ni", "3a", 0, 0, 0], ["Pu", "9d", 0.5, 0, 0.5], ["O", "18h", 0.1262, 0.8738, 0.936], ["O", "18h", 0.1293, 0.8707, 0.1928]]}}, "notes_on_the_results": {"notes": ["Through its 6 O, Ni shares corners with 6 Pu. Through its 6 O, Pu shares corners with 2 Ni and 4 Pu (Pu–O–Pu 135°). That count leaves out Rb.", "The formation energy is relative to bcc Rb, ferromagnetic fcc Ni, distorted δ-Pu (not its usual form, antiferromagnetic in r²SCAN, unlike the real metal) and O₂ molecules.", "The relaxed crystal is itself among the listed phases, one from Alexandria.", "A distortion to a lower symmetry strains the crystal by up to 1.3% and shifts atoms by up to 0.08 Å, which is averaged out in the structure that is given. Before that averaging, 2/3 of Pu has 6 O (2 at 1.87, 2 at 2.03 and 2 at 2.11 Å) and 1/3 has 6 O (2 at 1.84 and 4 at 2.19 Å); Ni has 6 O (4 at 1.98 and 2 at 2.01 Å).", "The band gap is direct, at the zone-boundary point k = (0.5, 0, 0.5). Both edges of the gap belong to the majority spin. r²SCAN puts the filled 5f levels of plutonium too high and the empty ones too low, so the real gap may be much wider than r²SCAN's, as it was by 1.5 to 2 eV in our tests of three dioxides. Here k is in the reciprocal axes of the conventional cell."]}, "run_times": {"relaxation_and_ground_state": ["The learned potential PET-OMat, first guess at the structure, which DFT may not use (18 atoms): 13 s on 4 vCPUs (AMD EPYC).", "r²SCAN single point, 4 runs (18 atoms): from 24 s (4×4×4 k-mesh, light settings) to 42 s (4×4×4 k-mesh, spin-polarised, light settings) on 4 vCPUs (Intel Xeon), summing to 2.2 min.", "r²SCAN single point, 20 runs (spin-polarised): from 24 s to 3.3 min (both of those: 36 atoms, 32 k-points, light settings) on 16 vCPUs (Intel Xeon), summing to 29 min.", "r²SCAN relaxation, 4 runs (spin-polarised): from 80 s (18 atoms, 5×5×5 k-mesh, 7 steps) to 14 min (36 atoms, 36 k-points, 12 steps) on 16 vCPUs (Intel Xeon), summing to 28 min.", "r²SCAN single point with band energies, 4 runs (18 atoms, spin-polarised): from 59 s (48 k-points, bands at 15 k-points) to 4.2 min (140 k-points, bands at 146 k-points) on 16 vCPUs (Intel Xeon), summing to 8.7 min.", "r²SCAN+SOC single point with band energies, 2 runs (18 atoms, 48 k-points): 7.0 min (bands at 15 k-points) and 30 min (with a search for the band edges over many further k-points) on 16 vCPUs (Intel Xeon).", "Together these used 28 vCPU-hours."]}}